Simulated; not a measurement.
{"formula": "Ra3CaSn2O6", "space_group": "P-3m1", "property": "electric field gradients and quadrupole couplings", "method": {"name": "r²SCAN", "program": "dft", "known_error": "In our tests on 74 crystals, 83 quadrupole couplings of various elements lay typically 10% from the measured ones, and within 25% four times in five, though small ones can be far off."}, "notes": ["The gradients are for atoms at rest. Vzz is the tensor's principal value of largest size. A coupling is the size of eQVzz/h, for the isotope's tabulated quadrupole moment Q (Stone, IAEA, INDC(NDS)-0833, 2021). A site's number counts its element's sites in the structure's order.", "Spin–orbit coupling is left out, which can move the gradients at and beside Sn. In our tests it moved some heavy elements' by next to nothing, and Bi's in Bi₂Se₃ by over half.", "We haven't compared a gradient at Ra1 and Ra2 with measurement, so the known error doesn't cover it.", "The remaining notes are on the crystal's structure and ground state.", "Nearly all the compounds of Ra from which the hull is built are copies of like elements' compounds, so a missing competing phase is likelier than usual.", "The gap in r²SCAN is typically 20 to 30% too narrow, by our tests."], "structure": {"cell": {"a": 6.192, "c": 7.288}, "sites": [["Ra", "1a", 0, 0, 0], ["Ra", "2d", "1/3", "2/3", 0.3689], ["Ca", "1b", 0, 0, 0.5], ["Sn", "2d", "1/3", "2/3", 0.8415], ["O", "6i", 0.1731, 0.8269, 0.6925]], "relaxed_in": "r²SCAN", "starting_structure": "a guess, made by putting other elements into another crystal's structure, with its cell estimated from like compounds, by learned potentials and a fit to DFT's volumes"}, "values": {"sites": {"Ra1": {"Vzz_1e21_V_per_m2": -52.0, "asymmetry": 0.0}, "Ra2": {"Vzz_1e21_V_per_m2": 0.98, "asymmetry": 0.0}, "Ca": {"Vzz_1e21_V_per_m2": -1.15, "asymmetry": 0.0, "isotope": "43Ca", "quadrupole_coupling_size_MHz": 1.14, "highest_NQR_line_MHz": 0.243}, "Sn": {"Vzz_1e21_V_per_m2": -24.4, "asymmetry": 0.0}, "O": {"Vzz_1e21_V_per_m2": 4.82, "asymmetry": 0.39, "Vzz_axis": "towards a neighbouring Sn", "isotope": "17O", "quadrupole_coupling_size_MHz": 2.98, "highest_NQR_line_MHz": 0.871}}}, "ground_state": {"method": "r²SCAN", "program": "dft", "energy_above_hull_meV_per_atom": 0, "magnetic_order": "none"}, "notes_on_the_results": {"notes": ["By Löwdin's projections, O's p orbital along the axis of Vzz holds 1.57 electrons, and the two across it 1.73 each on average. These counts move charge from anions to cations, so they compare only between sites with like neighbours, and to about 0.03 electron. In our tests an imbalance of under 0.2 electron followed the gradient poorly."]}, "run_times": {"this_property": ["r²SCAN single point with electric field gradients (12 atoms, 144 k-points): 19 s on 4 vCPUs (Intel Xeon).", "r²SCAN single point (12 atoms, 144 k-points): 13 s on 4 vCPUs (Intel Xeon).", "Together these used 2.1 vCPU-minutes."]}}